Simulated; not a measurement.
{"formula": "SrCa2Cu2", "space_group": "Cmc2_1", "property": "orbital make-up of the electronic states", "method": {"name": "r²SCAN+rVV10, with Löwdin's projections of the states", "program": "our DFT code", "known_error": "In our tests on 61 crystals, our DFT code and VASP agreed within 0.05 eV on a centre and 1 point on a share nine times in ten, but another choice of orbitals often changes a share by 10 to 60% of itself, and typically moves a centre by 0.1 eV, or by 0.3 for an early metal's d and 0.7 for a metal's p."}, "notes": ["Our DFT code projects the states on free atoms' orbitals, made orthogonal by Löwdin's method, and our own script averages over energy, so counts and shares are approximate.", "A shell's centre is the mean energy of the middle 80% of its filled states, over all its element's atoms, and its marks are the means around their 10% and 90% points. Its count includes its share of the bonds, so a formally empty shell has one too.", "Energies are from the Fermi level, and states are counted down to −12 eV. A shell may have gaps between its marks, so its centre is a mean and needn't be a level. Weight in a distant band can pull a mark far out, and the centre too.", "Densities of states are of both spins, and are converged to about 5%, except beside narrow peaks and in dips. Those at the Fermi level are averaged over about 0.1 eV, so beside a steep edge they take in its tail.", "The empty d shells of Sr and Ca are projected on for the shares, and not for the counts.", "The d shells of Sr and Ca are wide enough to take in part of the neighbours' states, so their weight at the Fermi level can be too high."], "caution": "Some of these results are doubtful; see the notes after them.", "values": {"filled_shells": {"Cu 3d": {"electrons_per_atom": 9.9, "centre_eV": -3.03, "lower_mark_eV": -3.6, "upper_mark_eV": -2.4}}, "states_at_the_fermi_level_per_eV_per_atom": 0.62, "mean_states_per_eV_per_atom_in_ranges_from_the_fermi_level": {"−1.5 to 0 eV": 0.47, "−0.3 to 0 eV": 0.56, "0 to 0.3 eV": 0.64, "0 to 1.5 eV": 0.98}, "shares_at_the_fermi_level_percent": {"Ca 3d": 31, "Sr 4d": 25, "Cu 3d": 4, "the rest": 41}, "states_at_the_fermi_level_per_eV_per_atom_of_its_element": {"Sr 4d": 0.78, "Ca 3d": 0.48, "Cu 3d": 0.055}}, "structure": {"cell": {"a": 4.23, "b": 22.42, "c": 6.172}, "sites": [["Sr", "4a", 0, 0.1026, 0], ["Ca", "4a", 0, 0.2722, 0.2288], ["Ca", "4a", 0, 0.4412, 0.9963], ["Cu", "4a", 0, 0.1556, 0.4722], ["Cu", "4a", 0, 0.3246, 0.7802]], "relaxed_in": "r²SCAN+rVV10", "starting_structure": "a calculated one from the Alexandria database"}, "ground_state": {"method": "r²SCAN+rVV10", "program": "our DFT code", "energy_above_hull_meV_per_atom": 22, "magnetic_order": "none"}, "notes_on_the_results": {"notes": ["Within 1.5 eV of the Fermi level the density of states, per eV and atom and averaged over about 0.1 eV, is highest (1.26) at +1.10 eV. Within 1.5 eV of the Fermi level it is lowest (0.37) at −1.10 eV.", "The rest of the states lies in shells that aren't named, such as most elements' outer s, or in no orbital, as between the atoms. At the Fermi level it is so large that the named shells are a poor description. Most metals' empty p shells aren't projected on, so their neighbours' counts and shares take in part of that weight."]}, "run_times": {"this_property": ["Our DFT code, r²SCAN+rVV10 single point with density of states, 2 runs (10 atoms, 486 k-points, 2,816-point k-mesh for the density of states): 89 s to 2.0 min each on 16 vCPUs (AMD EPYC).", "Of these, the runs added for the analysis of the shells (methods run: r²SCAN+rVV10) used 24 vCPU-minutes.", "Of these, the runs added for the analysis of the Fermi level (methods run: r²SCAN+rVV10) used 32 vCPU-minutes.", "A calculation may also rest on runs that weren't added for it."]}}